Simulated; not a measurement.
{"formula": "TiFe6Ga", "space_group": "P4/mmm", "property": "Bader charges", "method": {"name": "r²SCAN, with Bader's analysis of the density", "program": "our DFT code", "known_error": "In our tests on over 100 crystals, our DFT code's and VASP's mean charges of an element differed by 0.01 e in the median, and by about 0.3 e at most, in perchlorates, where our DFT code's match a calculation with all the electrons."}, "notes": ["Sites are numbered by element in the order of the structure's list, and are given only where an element's atoms differ by 0.05 e or more.", "A Bader charge is not an oxidation state: in a salt it's usually smaller, and in an alloy it also counts how the atoms share the space.", "Our own script averages the atoms' charges, and gives any maximum of the density on a bond between two like atoms of a non-metal or metalloid to those atoms.", "Electrons between the atoms, as in an electride, count as an atom's unless the density has a maximum there.", "The remaining notes are on the crystal's structure and ground state.", "r²SCAN puts the magnetic metals Cr, Fe and Co too low in energy beside many of their compounds, so one that has been made can seem unstable, most of all where that element is among its competing phases.", "r²SCAN can give a metal moments that are too large, or that the real one lacks, and can choose the wrong order."], "values": {"mean_charges_e": {"Ti": 1.24, "Fe": -0.19, "Ga": -0.1}, "charges_of_unlike_sites_e": {"Fe1": -0.49, "Fe2": -0.03, "Fe3": -0.15}, "mean_basin_volumes_Å3": {"Ti": 9.7, "Fe": 12.7, "Ga": 12.8}}, "structure": {"cell": {"a": 3.546, "c": 7.868}, "sites": [["Ti", "1a", 0, 0, 0], ["Fe", "1c", 0.5, 0.5, 0], ["Fe", "1d", 0.5, 0.5, 0.5], ["Fe", "4i", 0, 0.5, 0.2586], ["Ga", "1b", 0, 0, 0.5]], "relaxed_in": "r²SCAN", "starting_structure": "a guess, made by putting other elements into another crystal's structure, and relaxing or resizing it with learned potentials"}, "ground_state": {"method": "r²SCAN", "program": "our DFT code", "energy_above_hull_meV_per_atom": 67, "magnetic_order": "ferrimagnetic"}, "run_times": {"this_property": ["Our DFT code, r²SCAN single point with Bader charges (8 atoms, 968 k-points, spin-polarised): 47 s on 4 vCPUs (AMD EPYC)."]}}